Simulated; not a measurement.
{"formula": "CaBi2S4", "space_group": "Pnma", "property": "spin–orbit splittings at the band edges", "method": {"name": "r²SCAN with spin–orbit coupling", "program": "dft", "known_error": "In our tests on 11 semiconductors with no atom heavier than tellurium, r²SCAN's split-off energies were typically 5% under the measured ones (in Carrier and Wei, arXiv:cond-mat/0403409), while its gaps are usually too narrow, and its spin splittings have had only one test against measurement (Sakano et al., arXiv:1205.3005)."}, "notes": ["The bands, and so the gap, were made self-consistent with spin–orbit coupling, with no atom moved.", "The crystal has an inversion, which with time reversal keeps every level twofold, so no band's spins are split.", "Coordinates of k are in the reciprocal axes of the conventional cell.", "The remaining notes are on the crystal's structure and ground state.", "Without spin–orbit coupling, the gap in r²SCAN+rVV10 of a compound of Pb, Bi or Po can be far wider than the real one, as it is in PbTe and Bi₂Te₃.", "With spin–orbit coupling a gap in r²SCAN+rVV10 is usually too narrow, so it needn't be nearer the real one than the gap without."], "values": {"r²SCAN_gap_without_the_coupling_eV": 1.81, "r²SCAN_gap_with_the_coupling_eV": 1.15, "valence_top_at": "near k = (0, 0.12, 0)", "conduction_bottom_at": "near k = (0.33, 0, 0)", "valence_spin_splitting_meV": 0, "valence_spin_splitting_coefficient_α_eV_Å": 0, "conduction_spin_splitting_meV": 0, "conduction_spin_splitting_coefficient_α_eV_Å": 0}, "structure": {"cell": {"a": 13.52, "b": 3.936, "c": 13.21}, "sites": [["Ca", "4c", 0.125, 0.25, 0.0944], ["Bi", "4c", 0.3491, 0.25, 0.311], ["Bi", "4c", 0.3919, 0.25, 0.9226], ["S", "4c", 0.0339, 0.25, 0.894], ["S", "4c", 0.2558, 0.25, 0.4889], ["S", "4c", 0.2949, 0.25, 0.7427], ["S", "4c", 0.4794, 0.25, 0.1283]], "relaxed_in": "r²SCAN+rVV10", "starting_structure": "a calculated one from the Alexandria database"}, "ground_state": {"method": "r²SCAN+rVV10", "program": "dft", "energy_above_hull_meV_per_atom": 23, "magnetic_order": "none"}, "notes_on_the_results": {"notes": ["Without the coupling, neither edge is a threefold level that lies clear of the other bands, so no split-off energy is given."]}, "run_times": {"this_property": ["r²SCAN single point (28 atoms, 12 k-points): 21 s on 4 vCPUs (AMD EPYC).", "r²SCAN single point (28 atoms, 56 k-points): 12 s on 16 vCPUs (AMD EPYC).", "r²SCAN single point with band energies, 3 runs (28 atoms, 12 k-points): from 15 s (bands at 17 k-points) to 30 s (bands at 65 k-points) on 16 vCPUs (AMD EPYC), summing to 64 s.", "r²SCAN+SOC single point with band energies (28 atoms, 12 k-points, with a search for the band edges over many further k-points): 50 s on 16 vCPUs (AMD EPYC).", "Together these used 35 vCPU-minutes."]}}